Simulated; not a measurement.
{"formula": "C32H24N2O8Rh2", "space_group": "C2/m", "property": "electric field gradients and quadrupole couplings", "method": {"name": "r²SCAN+rVV10", "program": "dft", "known_error": "In our tests on 74 crystals, 83 quadrupole couplings of various elements lay typically 10% from the measured ones, and within 25% four times in five, though small ones can be far off."}, "notes": ["The gradients are for atoms at rest. Vzz is the tensor's principal value of largest size. A coupling is the size of eQVzz/h, for the isotope's tabulated quadrupole moment Q (Stone, IAEA, INDC(NDS)-0833, 2021). A site's number counts its element's sites in the structure's order.", "Our tests had no ²H, and no ¹⁴N in a molecule. Where water or a CH₃, NH₃ or NH₄ group turns, a measured coupling is an average, and can be far smaller.", "The remaining notes are on the crystal's structure and ground state.", "In our tests on compounds of Rh, Ir, Pd, Pt or Au with oxygen or a halogen, the gap in r²SCAN+rVV10 was typically 30 to 50% narrower than HSE06's, which may itself be too wide."], "caution": "Some of these results are doubtful; see the notes after them.", "structure": {"cell": {"a": 16.871, "b": 9.508, "c": 11.968, "beta": 125.39}, "sites": [["N", "4g", 0, 0.1456, 0], ["H", "4i", 0.0581, 0, 0.2996], ["H", "4i", 0.3211, 0, 0.2232], ["H", "8j", 0.0321, 0.2257, 0.7679], ["H", "8j", 0.1197, 0.275, 0.4251], ["H", "8j", 0.1488, 0.133, 0.1434], ["H", "8j", 0.1607, 0.2741, 0.6597], ["H", "8j", 0.2104, 0.2248, 0.8835], ["Rh", "4g", 0, 0.374, 0], ["C", "4i", 0.0203, 0, 0.754], ["C", "4i", 0.2207, 0, 0.8867], ["C", "4i", 0.3254, 0, 0.9423], ["C", "4i", 0.3378, 0, 0.3256], ["C", "4i", 0.3849, 0, 0.5905], ["C", "4i", 0.4194, 0, 0.7362], ["C", "8j", 0.0825, 0.0727, 0.0795], ["C", "8j", 0.0705, 0.127, 0.7898], ["C", "8j", 0.1286, 0.373, 0.4771], ["C", "8j", 0.1518, 0.3732, 0.6089], ["C", "8j", 0.1704, 0.1269, 0.8561], ["O", "8j", 0.0654, 0.3813, 0.2059], ["O", "8j", 0.134, 0.3811, 0.0379]], "relaxed_in": "r²SCAN+rVV10", "starting_structure": "a measured one from the Crystallography Open Database"}, "values": {"sites": {"N": {"Vzz_1e21_V_per_m2": -7.52, "asymmetry": 0.37, "Vzz_axis": "along b", "isotope": "14N", "quadrupole_coupling_size_MHz": 3.71, "highest_NQR_line_MHz": 3.13}, "H1": {"Vzz_1e21_V_per_m2": 2.89, "asymmetry": 0.05, "isotope": "2H", "quadrupole_coupling_size_MHz": 0.199, "highest_NQR_line_MHz": 0.152}, "H2": {"Vzz_1e21_V_per_m2": 2.85, "asymmetry": 0.06, "isotope": "2H", "quadrupole_coupling_size_MHz": 0.197, "highest_NQR_line_MHz": 0.151}, "H3": {"Vzz_1e21_V_per_m2": 2.82, "asymmetry": 0.07, "isotope": "2H", "quadrupole_coupling_size_MHz": 0.195, "highest_NQR_line_MHz": 0.15}, "H4": {"Vzz_1e21_V_per_m2": 2.91, "asymmetry": 0.04, "isotope": "2H", "quadrupole_coupling_size_MHz": 0.201, "highest_NQR_line_MHz": 0.153}, "H5": {"Vzz_1e21_V_per_m2": 2.81, "asymmetry": 0.07, "isotope": "2H", "quadrupole_coupling_size_MHz": 0.194, "highest_NQR_line_MHz": 0.149}, "H6": {"Vzz_1e21_V_per_m2": 2.87, "asymmetry": 0.07, "isotope": "2H", "quadrupole_coupling_size_MHz": 0.198, "highest_NQR_line_MHz": 0.152}, "H7": {"Vzz_1e21_V_per_m2": 2.89, "asymmetry": 0.03, "isotope": "2H", "quadrupole_coupling_size_MHz": 0.2, "highest_NQR_line_MHz": 0.152}, "Rh": {"Vzz_1e21_V_per_m2": -15.6, "asymmetry": 0.25}, "C1": {"Vzz_1e21_V_per_m2": 3.17, "asymmetry": 0.18}, "C2": {"Vzz_1e21_V_per_m2": 2.21, "asymmetry": 0.71}, "C3": {"Vzz_1e21_V_per_m2": 3.29, "asymmetry": 0.66}, "C4": {"Vzz_1e21_V_per_m2": 3.12, "asymmetry": 0.2}, "C5": {"Vzz_1e21_V_per_m2": 2.23, "asymmetry": 0.71}, "C6": {"Vzz_1e21_V_per_m2": 3.27, "asymmetry": 0.66}, "C7": {"Vzz_1e21_V_per_m2": 2.82, "asymmetry": 0.82}, "C8": {"Vzz_1e21_V_per_m2": 3.21, "asymmetry": 0.02}, "C9": {"Vzz_1e21_V_per_m2": 3.26, "asymmetry": 0.11}, "C10": {"Vzz_1e21_V_per_m2": 3.03, "asymmetry": 0.07}, "C11": {"Vzz_1e21_V_per_m2": 3.19, "asymmetry": 0.14}, "O1": {"Vzz_1e21_V_per_m2": 10.2, "asymmetry": 0.71, "isotope": "17O", "quadrupole_coupling_size_MHz": 6.3, "highest_NQR_line_MHz": 1.75}, "O2": {"Vzz_1e21_V_per_m2": 10.2, "asymmetry": 0.73, "isotope": "17O", "quadrupole_coupling_size_MHz": 6.3, "highest_NQR_line_MHz": 1.74}}}, "ground_state": {"method": "r²SCAN+rVV10", "program": "dft", "energy_above_hull_meV_per_atom": 210, "magnetic_order": "none"}, "notes_on_the_results": {"notes": ["By Löwdin's projections, N's p orbital along the axis of Vzz holds 1.54 electrons, and the two across it 1.17 each on average. These counts move charge from anions to cations, so they compare only between sites with like neighbours, and to about 0.03 electron. In our tests such counts followed large changes of a gradient, but not always those of about 10%.", "Where the asymmetry is near 1, Vzz's sign and axis say little.", "The remaining notes are on the crystal's structure and ground state.", "Its volume ends 6% smaller than in the measured structure from which it began. The calculation leaves out thermal and zero-point expansion."]}, "run_times": {"this_property": ["r²SCAN+rVV10 single point with electric field gradients (68 atoms, 60 k-points): 33 s on 16 vCPUs (AMD EPYC).", "r²SCAN+rVV10 single point (68 atoms, 60 k-points): 48 s on 16 vCPUs (AMD EPYC).", "Together these used 22 vCPU-minutes."]}}